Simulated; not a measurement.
{"formula": "TlCeW2O8", "space_group": "C2/c", "property": "altermagnetism and spin splitting", "method": {"name": "r²SCAN+U (U = 1 eV on Ce and 3 eV on W)", "program": "dft", "known_error": "Its classing of a given order agreed with a second analysis for all 137 antiferromagnets in our tests, so it is as sure as the calculated order and structure."}, "notes": ["These values belong to the calculated collinear order, which may well not be the real one, and another order would have others.", "The values leave out spin–orbit coupling.", "The remaining notes are on the crystal's structure and ground state.", "In our tests on UO₂, CeO₂ and CeF₃, the gap in r²SCAN+U was about 1 to 3 eV too narrow (against the measured gaps in Chen and Kaltsoyannis, J. Phys. Chem. C 126, 11426, 2022; Lukens et al., Chemical Science, 2023; and Itoh et al., Journal of Luminescence, 2009).", "With spin–orbit coupling a gap in r²SCAN+U is usually too narrow, so it needn't be nearer the real one than the gap without.", "r²SCAN+U can choose the wrong magnetic order, or give one to a crystal that really has none."], "caution": "The crystal's structure or ground state is in some doubt; see the notes after the results.", "structure": {"cell": {"a": 10.926, "b": 10.78, "c": 7.622, "beta": 130.55}, "sites": [["Tl", "4e", 0, 0.2087, 0.25], ["Ce", "4e", 0, 0.7751, 0.25], ["W", "8f", 0.1922, 0.4988, 0.7309], ["O", "8f", 0.0242, 0.3952, 0.9759], ["O", "8f", 0.1342, 0.0773, 0.6899], ["O", "8f", 0.1862, 0.4322, 0.4391], ["O", "8f", 0.2324, 0.1548, 0.1382]], "relaxed_in": "r²SCAN+U (U = 1 eV on Ce and 3 eV on W)", "starting_structure": "a calculated one from the Materials Project"}, "values": {"is_altermagnet": false, "largest_spin_moment_within_a_sphere_μB": 0.94}, "ground_state": {"method": "r²SCAN+U", "program": "dft", "energy_above_hull_meV_per_atom": 0, "magnetic_order": "antiferromagnetic", "kind_of_order_is_decided_in_this_method": false}, "notes_on_the_results": {"notes": ["In the calculated order, spins are opposed in all of the Ce–Ce pairs at 4.19 Å. The real crystal's pattern can be another.", "It isn't an altermagnet, since an inversion takes one spin's atoms to the other's, which makes the two spins' bands the same at every k-point. None of the orders that were searched is one.", "The remaining notes are on the crystal's structure and ground state.", "Learned potentials relaxed some other structures of this formula and put them higher, and DFT didn't calculate them, so one may still be lower.", "The magnetic order is undecided, since the lowest states are too close to rank with confidence.", "The gap depends on the order: in r²SCAN+U and on the same k-points, another state, with a net moment of 1.0 μB per formula unit, has a gap that is 0.05 eV narrower."]}}